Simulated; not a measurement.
{"formula": "La5Ti2O12", "space_group": "C2/m", "property": "plasma frequency and Fermi velocity", "method": {"name": "r²SCAN", "program": "The DFT code and BoltzTraP2 26.3.1", "known_error": "In our tests on 28 metals, its plasma frequencies missed the measured ones by 13% in the median and were mostly too high, most of all in the magnets Fe and FeSn, at 1.7 and 2.6 times the measured."}, "notes": ["BoltzTraP2 interpolated the bands from 1700 irreducible k-points. The sums over the Fermi surface are at 300 K, without spin–orbit coupling. The plasma frequency is Drude's, unscreened. All electrons are taken to have one mean free path λ, which isn't calculated. Correlations that make electrons heavier are left out.", "These are the figures of the magnetic order that is given, and can change much with that order.", "The remaining notes are on the crystal's structure and ground state.", "Without a U, r²SCAN can turn an insulating oxide or halide with moments into a metal.", "r²SCAN can give a metal moments that are too large, or that the real one lacks, and can choose the wrong order."], "caution": "The crystal's structure or ground state is in some doubt; see the notes after the results.", "values": {"plasma_frequency_eV": 0.68, "rms_fermi_velocity_1e5_m_per_s": 0.84, "resistivity_times_mean_free_path_1e-16_ohm_m2": 101, "lowest_plasma_frequency_eV": 0.48, "highest_plasma_frequency_eV": 0.78, "resistivity_times_mean_free_path_along_best_axis_1e-16_ohm_m2": 82.1, "resistivity_times_mean_free_path_along_worst_axis_1e-16_ohm_m2": 178, "spin_polarisation_of_current_percent": -98}, "structure": {"cell": {"a": 12.854, "b": 6.072, "c": 7.732, "beta": 107.27}, "sites": [["La", "2a", 0, 0, 0], ["La", "4i", 0.3054, 0, 0.6607], ["La", "4i", 0.3105, 0, 0.1463], ["Ti", "4h", 0, 0.2366, 0.5], ["O", "4i", 0.0016, 0, 0.6699], ["O", "4i", 0.4983, 0, 0.6699], ["O", "8j", 0.1554, 0.2481, 0.0789], ["O", "8j", 0.1567, 0.2635, 0.5775]], "relaxed_in": "r²SCAN", "starting_structure": "a calculated one from the Alexandria database"}, "ground_state": {"method": "r²SCAN", "program": "dft", "energy_above_hull_meV_per_atom": 72, "magnetic_order": "ferromagnetic", "kind_of_order_is_decided_in_this_method": false}, "notes_on_the_results": {"notes": ["The plasma frequency is 0.78 eV at 3° from the normal to the bc plane, 0.74 along b and 0.48 at 3° from c, with a root mean square of 0.68.", "The resistivity times λ is 82.1 × 10⁻¹⁶ Ω m² along b, 83.8 normal to the bc plane and 178 along c, with a harmonic mean of 101.", "The mean plasma frequency is 0.06 eV for the majority spin and 0.68 eV for the minority spin, which add in squares. In these sums the two spins have 0.01 and 0.37 states per eV and atom, with root-mean-square velocities of 0.65 and 0.84 × 10⁵ m/s. With one relaxation time, the current's spin polarisation is 98%, in favour of the minority spin.", "The remaining notes are on the crystal's structure and ground state.", "The magnetic order is undecided, since the lowest states are too close to rank with confidence."]}, "run_times": {"this_property": ["r²SCAN single point with band energies, 10 runs (19 atoms, 360 k-points, spin-polarised): from 37 s (bands at 72 k-points) to 84 s (bands at 320 k-points) on 16 vCPUs (AMD EPYC), summing to 12 min.", "BoltzTraP2, band interpolation and Boltzmann transport, 4 runs (19 atoms, 15 bands): from 4 s (516 irreducible k-points) to 18 s (1,700 irreducible k-points) on 4 vCPUs, summing to 35 s.", "Together these used 3.1 vCPU-hours."]}}